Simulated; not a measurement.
{"formula": "AgMo(SO4)2", "space_group": "C2/m", "property": "refractive index and optical absorption", "method": {"name": "r²SCAN+U by independent particles, moved to HSE06's gap, without excitons, local fields, phonons or spin–orbit coupling", "program": "dft", "known_error": "We have no test on magnets, and in our tests on 54 other crystals with direct gaps over 1.2 eV, it missed the refractive index measured below the gap by 3% on average."}, "notes": ["In a magnet one shift for all transitions is crude, and those within an ion's own shell, which colour many such crystals, are missing.", "The onsets share the error of HSE06's gap. In our one test on a magnet of a 4d or 5d metal HSE06's gap was about 2 eV wider than the measured one, and in 44 magnetic insulators of 3d metals it missed by 0.7 eV on average.", "The remaining notes are on the crystal's structure and ground state.", "The gap in r²SCAN+U may be too narrow, but a U on Mo or W can also open a gap in a crystal that is really a metal.", "r²SCAN+U can choose the wrong magnetic order, or give one to a crystal that really has none."], "caution": "Some of these results are doubtful; see the notes after them.", "values": {"refractive_index_at_long_wavelengths": 1.79, "electronic_permittivity": 3.2, "refractive_index_at_589_nm": 1.82, "refractive_index_at_589_nm_by_polarisation": {"at 27° from a": 1.81, "along b": 1.81, "at 27° from c": 1.84}, "birefringence_at_long_wavelengths": 0.028, "birefringence_at_589_nm": 0.033, "abbe_number": 33, "onset_of_direct_absorption_at_1_per_μm_eV": 4.05, "onset_above_band_gap_eV": 0.14, "onset_of_direct_absorption_at_10_per_μm_eV": 4.37, "direct_absorption_at_589_nm_per_μm": 0, "efficiency_of_an_ideal_solar_cell_0.5_μm_thick_by_direct_absorption_percent": 0.0}, "structure": {"cell": {"a": 8.206, "b": 5.316, "c": 7.377, "beta": 90.01}, "sites": [["Ag", "2a", 0, 0, 0], ["Mo", "2c", 0, 0, 0.5], ["S", "4i", 0.3586, 0, 0.7225], ["O", "4i", 0.2503, 0, 0.5619], ["O", "4i", 0.276, 0, 0.8949], ["O", "8j", 0.0336, 0.2726, 0.2916]], "relaxed_in": "r²SCAN+U (U = 2.7 eV on Mo)", "starting_structure": "a calculated one from the Alexandria database"}, "ground_state": {"method": "r²SCAN+U", "program": "dft", "energy_above_hull_meV_per_atom": 0, "magnetic_order": "antiferromagnetic"}, "notes_on_the_results": {"notes": ["Every transition is moved down by 0.09 eV, which makes the least direct gap 3.93 eV, as in HSE06. That is also its band gap, to within 0.02 eV.", "The transition across r²SCAN+U's least direct gap is forbidden or nearly so: its Kane energy 2|p|²/m is under 0.01 eV. The first transition at that point whose mean Kane energy is 1 eV or more lies 2.46 eV higher.", "Some polarisation reaches 1 per μm at 4.02 eV, and at 4.25 eV all of them do, a spread of 0.23 eV. The first polarisation lies at 17° from b and the last at 40° from c, 85° apart.", "Up to 11 eV, the mean ε₂, smoothed by 0.1 eV, has 5 peaks, of which the lowest in energy and the most prominent are 0.76 at 4.4 eV, 2.2 at 6.2 eV, 3.1 at 9.3 eV and 3.3 at 10.7 eV.", "The mean indices, the absorption, its onsets and the efficiency are from n and k averaged over the three principal polarisations, whose permittivities are the eigenvalues of the complex tensor. The electronic permittivity is the mean of those eigenvalues in the static limit, and so needn't be the mean index squared.", "HSE06 can hold up moments and open a false gap in a compound of a 4d or 5d metal that is really a metal, as many ruthenates and molybdates are.", "The remaining notes are on the crystal's structure and ground state.", "The crystal's relaxation began in space group P-3m1 with 12 atoms in the primitive cell, and didn't keep that symmetry."]}, "run_times": {"this_property": ["HSE06 single point with band energies (24 atoms, 16 k-points, bands at 5 k-points, spin-polarised): 69 s on 16 vCPUs (Intel Xeon).", "PBEsol+U single point (24 atoms, 8 k-points, spin-polarised): 21 s on 4 vCPUs (Intel Xeon).", "PBEsol+U single point (24 atoms, 8 k-points, spin-polarised): 11 s on 16 vCPUs (Intel Xeon).", "HSE06 single point (24 atoms, 16 k-points, spin-polarised): 6.6 min on 16 vCPUs (Intel Xeon).", "PBEsol+U search for the lowest filling of the orbitals (24 atoms, 8 k-points, spin-polarised, light settings): 9 s on 4 vCPUs (Intel Xeon).", "r²SCAN+U single point with independent-particle optics (24 atoms, 128 k-points, 80 empty bands, k·p interpolation between the k-points, spin-polarised): 39 min on 16 vCPUs (Intel Xeon).", "r²SCAN+U single point with independent-particle optics (24 atoms, 128 k-points, 1 k-point for the optics, 51 empty bands, spin-polarised): 4.1 min on 4 vCPUs (Intel Xeon).", "Together these used 13 vCPU-hours."]}}